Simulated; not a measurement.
{"material": "amorphous Ge₃₅As₁₇Se₄₈", "nominal_atomic_percent": {"As": 17.0, "Ge": 35.0, "Se": 48.0}, "how_its_cells_were_made": "A learned potential (a NEP) cooled 6 melts of about 100 atoms (starting temperature 1200 K) at 0.7 K/ps, under 0.3 GPa, and another, PET-MAD, annealed them. VASP, in r²SCAN+rVV10 without spin, then relaxed each glass's atoms and volume at 0 K. The melts were cooled under a load, which was chosen to bring six trial glasses near their measured densities. So fast a quench leaves more disorder than a real glass has, and the composition may really crystallise or unmix.", "cell": "Number 3 of 6. One cell's values scatter about the glass's.", "atoms_in_the_cell": {"As": 16, "Ge": 34, "Se": 47}, "structure": {"method": "A learned potential's quench, last relaxed in r²SCAN+rVV10 by our DFT code.", "cubic_cell_side_angstrom": 14.026, "positions_angstrom": {"As": [[12.91, 0.04, 10.75], [13.08, 7.89, 0.49], [11.79, 10.43, 2.81], [1.35, 13.3, 4.9], [10.31, 6.43, 6.53], [6.25, 9.05, 11.17], [13.25, 9.83, 12.94], [0.8, 8.06, 2.31], [11.16, 8.14, 2.08], [4.94, 4.04, 0.28], [11.3, 11.15, 13.71], [12.72, 6.38, 5.74], [6.03, 0.07, 4.05], [5.99, 9.46, 8.73], [3.83, 11.88, 6.91], [0.24, 10.37, 2.9]], "Ge": [[10.58, 9.98, 8.43], [8.72, 8.75, 11.58], [9.86, 10.99, 11.74], [0.64, 10.99, 0.55], [12.88, 6.92, 3.35], [5.03, 6.99, 10.36], [4.23, 11.18, 1.39], [6.33, 8.06, 0.23], [3.26, 7.46, 6.84], [13.26, 8.65, 6.42], [0.88, 5.01, 5.96], [5.08, 2.06, 12.72], [2.72, 0.2, 10.31], [11.43, 9.76, 5.11], [3.1, 0.14, 6.45], [12.38, 13.35, 13.16], [5.23, 11.8, 4.88], [10.23, 2.7, 8.82], [5.74, 13.94, 13.82], [7.48, 4.57, 10.15], [11.31, 2.46, 12.28], [3.9, 3.87, 9.88], [11.55, 5.74, 10.83], [0.15, 1.34, 4.29], [7.1, 2.32, 2.48], [6.34, 11.76, 12.61], [13.45, 5.36, 13.64], [5.52, 11.87, 8.65], [1.23, 10.91, 7.91], [9.37, 4.39, 5.14], [7.48, 5.63, 2.81], [8.34, 12.16, 6.28], [1.18, 4.33, 2.44], [11.54, 2.82, 5.57]], "Se": [[7.7, 12.79, 8.5], [2.42, 5.41, 4.22], [10.01, 7.42, 10.0], [9.63, 8.18, 5.01], [13.77, 6.32, 11.34], [1.5, 9.2, 5.89], [2.77, 10.07, 13.92], [3.98, 13.53, 1.41], [11.25, 1.15, 0.21], [11.9, 1.04, 3.87], [7.34, 4.34, 0.72], [3.67, 8.72, 9.09], [0.92, 12.73, 10.78], [8.5, 12.78, 12.37], [6.92, 4.82, 4.95], [3.78, 10.41, 3.58], [4.48, 12.62, 10.66], [8.21, 3.55, 8.01], [7.71, 0.57, 0.91], [13.93, 12.61, 6.67], [9.75, 1.48, 10.79], [12.87, 4.6, 2.74], [3.72, 5.66, 11.71], [13.06, 9.32, 8.64], [4.9, 1.46, 5.69], [11.9, 4.42, 8.87], [1.74, 5.86, 7.98], [10.43, 4.65, 12.64], [2.75, 1.95, 12.0], [11.02, 11.86, 9.89], [10.75, 11.73, 6.39], [8.28, 0.04, 4.9], [1.43, 1.99, 2.41], [7.1, 10.4, 5.3], [5.73, 5.59, 8.58], [6.01, 2.44, 10.52], [11.08, 1.16, 7.31], [13.53, 2.31, 11.46], [4.64, 2.71, 2.22], [2.35, 1.43, 8.33], [8.8, 7.95, 13.78], [9.78, 5.15, 2.79], [6.51, 7.73, 2.67], [0.39, 13.33, 0.41], [1.87, 5.24, 0.4], [6.5, 10.6, 0.89], [0.31, 2.74, 6.3]]}}, "density": {"method": "The volume that VASP's r²SCAN+rVV10 gave after the learned potential's quench.", "known_error": "It was about 4% under the measured density in 32 chalcogenide glasses and films.", "g_per_cm3": 4.44}, "thermal_conductivity": {"method": "Calculated by the harmonic theory of Allen and Feldman, in r²SCAN+rVV10 without spin, by our plane-wave PAW DFT code. That relaxed the cell's atoms again at its volume, to 0.003 eV/Å, and found its force constants by perturbation theory, at 300 eV and Γ. They were interpolated to 4×4×4 wavevectors, with the long-ranged forces of the Born charges. A mode's diffusivity sums its couplings to the others by the heat flux, and we gave that sum's delta function a Gaussian's standard deviation of 0.43 meV, which is four spacings of the lower half of the modes. The modes have Bose–Einstein statistics, and the structure is frozen at every temperature. Anharmonicity, the long free paths of sound waves, any electrons' heat and a film's interfaces are left out.", "known_error": "It usually reads low, and it failed its check on changes. For about 35 chalcogenide glasses and films at room temperature, it gave a median of about 0.75 of the measured value, and 0.6 to 1.15 for eight in ten. Most bulk selenides read about 0.7, as did Ge₂Sb₂Te₅, the best-measured film, while one laboratory's films and two Te-rich glasses mostly read high. It followed the changes among bulk Ge–Ga–Se glasses, but among like tellurides it did worse than assuming none. Other temperatures are unchecked, and many such glasses soften or crystallise below 600 K.", "at_300_k_w_per_m_k": 0.171, "along_x_y_and_z_at_300_k_w_per_m_k": [0.168, 0.176, 0.17], "by_temperature_w_per_m_k": {"100 K": 0.152, "150 K": 0.163, "200 K": 0.168, "250 K": 0.17, "300 K": 0.171, "400 K": 0.173, "500 K": 0.174, "600 K": 0.174}}, "dielectric_response": {"method": "Perturbation theory in r²SCAN+rVV10 by our DFT code, on one shifted k-point, with the ions' part from the harmonic modes at Γ. One soft mode can dominate that part in a cell.", "known_error": "These weren't checked against measurements, and defect levels in a quenched cell's gap can inflate them. In 99 chalcogenide cells the electronic constant was a median 6% above that of a method in VASP, and the static one 9%.", "electronic_dielectric_constant": 9.46, "static_dielectric_constant": 15.6, "mean_born_charges_e": {"As": 0.26, "Ge": 2.17, "Se": -1.66}}, "run_times": ["r²SCAN+rVV10 relaxation, perturbation theory with a field and Allen–Feldman sums in our DFT code (97 atoms): 853 s on 16 vCPUs (AMD EPYC)."]}